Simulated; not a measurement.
{"formula": "Ti5TaCo6", "space_group": "Cmmm", "property": "relaxed structure and formation energy", "method": {"name": "r²SCAN", "program": "dft", "known_error": "On magnetic metals in our tests, it missed measured formation enthalpies by 0.08 eV per atom and volumes by 2% on average. Its competing phases and elements may have used any of our builds. Put on one zero, their energies agreed within 0.13 meV per atom in nine of ten, but about one magnetic run in fifty ended in another state."}, "notes": ["A learned potential took the relaxation's first steps, and DFT finished it. No distortion of lower symmetry was looked for, except any that an order of spins or orbitals brings, so the crystal may be unstable against one.", "The values with spin–orbit coupling rest on a further run, with no atom moved and the spins started along c. All the others leave it out.", "The hull is built from a list of measured and predicted phases of these elements, in the same method. Most of those were relaxed by a learned potential and then loosely by DFT, which in a few left the potential's cell as it was.", "In our tests the cohesive energies of 22 transition metals missed by 0.4 eV per atom on average, and a compound carries its elements' errors in proportion.", "The states at the Fermi level are averaged over about 0.1 eV.", "A label such as Ti1 counts that element's sites, in the structure's order.", "The formation energy is relative to ω-Ti (lower in r²SCAN than its usual form), bcc Ta and ferromagnetic fcc Co (lower in r²SCAN than its usual form).", "Our list of phases has no other structure of this formula, so none was compared.", "r²SCAN puts the magnetic metals Cr, Fe and Co too low in energy beside many of their compounds, so one that has been made can seem unstable, most of all where that element is among its competing phases. In our tests, the formation energies of CoSb, Co₂P, Zr₂Co, HfCo₂, FeGe, FeSi and Cr₃Si lay about 0.1 to 0.2 eV per atom above measured ones, but those of Pt's alloys with Cr or Fe (CrPt₃, FePt, FePt₃ and Fe₃Pt) lay about as far below.", "r²SCAN can give a metal moments that are too large, or that the real one lacks, and can choose the wrong order."], "values": {"formation_energy_eV_per_atom": -0.365, "energy_above_hull_meV_per_atom": 9, "cohesive_energy_eV_per_atom": 5.34, "band_gap_eV": 0.0, "states_at_fermi_level_per_eV_per_atom": 0.67, "unenhanced_sommerfeld_coefficient_mJ_per_K2_per_mol_of_atoms": 1.59, "density_g_per_cm3": 7.92, "volume_Å3_per_atom": 13.52, "magnetic_order": "ferromagnetic", "kind_of_order_is_decided_in_this_method": true, "net_moment_μB_per_formula_unit": 6.4, "formation_energy_with_spin_orbit_eV_per_atom": -0.367, "band_gap_with_spin_orbit_eV": 0.0, "states_at_fermi_level_with_spin_orbit_per_eV_per_atom": 0.68, "dimensions_of_bonding": 3, "is_polar": false, "nearest_neighbours_Å": {"Ti–Co": 2.58, "Ta–Co": 2.61}, "neighbours": {"Ti1": "8 Co (4 at 2.59 and 4 at 2.60 Å), 4 Ti at 3.00 Å and 2 Ta at 3.00 Å", "Ti2": "8 Co (2 at 2.58 and 6 at 2.59 Å) and 6 Ti at 3.00 Å", "Ti3": "8 Co (2 at 2.59, 4 at 2.61 and 2 at 2.62 Å), 4 Ti (2 at 2.98 and 2 at 3.00 Å) and 2 Ta at 3.01 Å", "Ta": "8 Co (4 at 2.61 and 4 at 2.62 Å) and 6 Ti (2 at 3.00 and 4 at 3.01 Å)", "Co1": "6 Ti (4 at 2.59 and 2 at 2.62 Å), 2 Ta at 2.61 Å and 6 Co (1 at 2.96, 4 at 3.01 and 1 at 3.05 Å)", "Co2": "7 Ti at 2.58 to 2.61 Å, 1 Ta at 2.62 Å and 6 Co at 2.98 to 3.03 Å"}, "lowest_mixture_of_other_formulas": [{"formula": "TiCo", "space_group": "Pm-3m", "share_of_atoms": 0.833, "formation_energy_eV_per_atom": -0.408, "structure_is_from": "the Materials Project"}, {"formula": "TaCo", "space_group": "Pm-3m", "share_of_atoms": 0.167, "formation_energy_eV_per_atom": -0.207, "structure_is_from": "the Materials Project"}], "energy_above_that_mixture_meV_per_atom": 9}, "structure": {"cell": {"a": 4.244, "b": 12.728, "c": 6.008}, "sites": [["Ti", "2a", 0, 0, 0], ["Ti", "4i", 0, 0.3331, 0], ["Ti", "4j", 0, 0.3324, 0.5], ["Ta", "2d", 0, 0, 0.5], ["Co", "4l", 0, 0.5, 0.2464], ["Co", "8n", 0, 0.1675, 0.248]], "relaxed_in": "r²SCAN", "before_relaxation": {"source": "a calculated one from the Alexandria database", "space_group": "Cmmm", "cell": {"a": 4.196, "b": 12.592, "c": 6.099}, "sites": [["Ti", "2a", 0, 0, 0], ["Ti", "4i", 0, 0.333, 0], ["Ti", "4j", 0, 0.3321, 0.5], ["Ta", "2d", 0, 0, 0.5], ["Co", "4l", 0, 0.5, 0.2439], ["Co", "8n", 0, 0.1674, 0.2462]]}}, "run_times": {"relaxation_and_ground_state": ["The learned potential PET-OMat, first guess at the structure, which DFT may not use (12 atoms): 8 s on 4 vCPUs (AMD EPYC).", "r²SCAN single point, 7 runs (12 atoms): from 14 s (192 k-points, light settings) to 34 s (192 k-points, spin-polarised, light settings) on 4 vCPUs (AMD EPYC), summing to 2.9 min.", "r²SCAN single point, 26 runs (spin-polarised): from 17 s (24 atoms, 96 k-points, light settings) to 81 s (24 atoms, 280 k-points) on 16 vCPUs, summing to 12 min.", "r²SCAN relaxation, 4 runs (spin-polarised): from 24 s (12 atoms, 270 k-points, 5 steps) to 72 s (24 atoms, 120 k-points, 6 steps) on 16 vCPUs (AMD EPYC), summing to 3.4 min.", "r²SCAN single point with band energies (12 atoms, 576 k-points, bands at 220 k-points, spin-polarised): 40 s on 16 vCPUs (AMD EPYC).", "r²SCAN single point with density of states (12 atoms, 144 k-points, 1,152-point k-mesh for the density of states, spin-polarised): 21 s on 16 vCPUs (AMD EPYC).", "r²SCAN+SOC single point with density of states (12 atoms, 144 k-points, 1,152-point k-mesh for the density of states): 53 s on 16 vCPUs (AMD EPYC).", "Together these used 4.9 vCPU-hours."]}}